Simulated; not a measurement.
{"material": "amorphous Hf₀.₈Ti₀.₂O₁.₄₅N₀.₃₆ on Ge", "family": "amorphous insulators on silicon, germanium and other cubic channels", "design": {"channel": "Ge", "host": "Hf", "guest": "Ti", "share": 0.2, "nitrogen": 0.2}, "what": "one cell of amorphous Hf₀.₈Ti₀.₂O₁.₄₅N₀.₃₆", "formula": "Hf28Ti7N12O52", "method": "Quenched from the melt with the learned potential PET-MAD, which also gave the vibrations, and relaxed with its cell in r²SCAN (our DFT code). The gap with vibrations is from one snapshot, so its difference from the gap at rest is noisy. A gap is at Γ. It passes over one filled level for every 20 anions, and up to as many empty ones that are spread over fewer than ten atoms. The optical permittivity is from r²SCAN in VASP.", "check_against_measurements": {"summary": "This method failed its check, against internal photoemission from one group on 12 channels and photoemission from seven groups on silicon. Between channels, a change in the insulator's conduction edge over the channel's valence edge was 0.68 eV off (root mean square), where 0.5 was allowed and predicting no change gives 0.70. A change of insulator was 0.69 eV off for electrons, against 0.64, and 0.87 for holes, against 0.92. Without silica, both were about twice as far off as predicting no change. Against internal photoemission, the conduction edges of insulators other than silica lay 0.5 eV too low on silicon, on average, and 0.5 eV too high on germanium. Barriers for holes were 0.7 eV too high on average, and Al₂O₃'s and HfO₂'s on silicon 0.9 to 2.3 eV too high. Nine of the alloy channels weren't compared, SiGe among them. The channel's gap, which the barrier for electrons subtracts, is unchecked, as are the density, the permittivity and the bonds.", "properties": {}}, "caveats": ["By our own rule, a cell is partly crystallised if its cations' strongest Bragg peak is over half a perfect crystal's. Glassy ones have 0.15 to 0.4 of it, and some lie between.", "The hybrid's gaps of these glasses can miss those of real films by about 2 eV either way. Silica's is 9.9 eV against a measured 8.9 (Afanas'ev and Stesmans, 2000)."], "quench_ps": 14.1, "partly_crystallised": false, "density_g_cm3": 8.397, "optical_permittivity_zz": 4.858, "gap_ev": {"r2scan": 3.172, "hse06": 4.125, "dielectric_dependent_pbe0": 4.612, "dielectric_dependent_pbe0_with_vibrations": 4.351}, "cations": {"Hf": {"anions_around": 6.429, "median_bond_angstrom": 2.133}, "Ti": {"anions_around": 5.714, "median_bond_angstrom": 1.971}}, "largest_force_left_ev_angstrom": 0.036, "structure_from_learned_potential": {"lattice_angstrom": [[10.815, 0.0, 0.0], [0.0, 10.815, 0.0], [0.0, 0.0, 10.815]], "sites_fractional": [["O", 0.134, 0.7533, 0.8568], ["Ti", 0.0601, 0.1344, 0.9604], ["N", 0.1242, 0.3746, 0.5918], ["O", 0.5915, 0.2724, 0.1217], ["Hf", 0.4063, 0.4796, 0.5992], ["Ti", 0.5213, 0.2378, 0.5139], ["N", 0.0945, 0.2296, 0.3612], ["Hf", 0.1696, 0.4015, 0.3817], ["O", 0.4785, 0.5203, 0.1428], ["O", 0.7898, 0.5657, 0.1807], ["Hf", 0.949, 0.171, 0.2327], ["O", 0.6989, 0.9852, 0.9779], ["O", 0.0426, 0.7084, 0.1799], ["O", 0.5786, 0.3965, 0.5], ["N", 0.1611, 0.5111, 0.8601], ["Hf", 0.9206, 0.6231, 0.3089], ["Hf", 0.8386, 0.4451, 0.0422], ["Hf", 0.7675, 0.0914, 0.5189], ["N", 0.7339, 0.6882, 0.6795], ["Hf", 0.221, 0.2373, 0.7039], ["O", 0.015, 0.4823, 0.0758], ["O", 0.2584, 0.6792, 0.3845], ["Ti", 0.8587, 0.7948, 0.5197], ["Hf", 0.326, 0.5992, 0.2113], ["N", 0.1225, 0.1258, 0.5789], ["O", 0.3743, 0.1814, 0.4377], ["O", 0.0128, 0.6522, 0.647], ["O", 0.3422, 0.3124, 0.9985], ["O", 0.4589, 0.9471, 0.2552], ["Ti", 0.9963, 0.2551, 0.531], ["O", 0.8207, 0.2999, 0.9167], ["O", 0.9043, 0.0937, 0.0344], ["Hf", 0.4928, 0.132, 0.7796], ["N", 0.6313, 0.1735, 0.6427], ["N", 0.7874, 0.6507, 0.4384], ["N", 0.4059, 0.2913, 0.6688], ["O", 0.3125, 0.0732, 0.7598], ["O", 0.6588, 0.448, 0.7355], ["O", 0.7075, 0.7565, 0.9088], ["Ti", 0.3793, 0.8163, 0.3599], ["Hf", 0.34, 0.9535, 0.0926], ["Hf", 0.7123, 0.5322, 0.5617], ["Hf", 0.7558, 0.288, 0.7424], ["O", 0.8879, 0.8751, 0.685], ["O", 0.5634, 0.9544, 0.748], ["N", 0.727, 0.8164, 0.215], ["Ti", 0.9975, 0.0172, 0.6479], ["O", 0.2794, 0.7992, 0.1892], ["Hf", 0.8349, 0.914, 0.0936], ["Hf", 0.2032, 0.9293, 0.8248], ["O", 0.9738, 0.9731, 0.2232], ["O", 0.4518, 0.8568, 0.5021], ["O", 0.9186, 0.9761, 0.4904], ["O", 0.082, 0.234, 0.1039], ["O", 0.2843, 0.625, 0.6572], ["O", 0.2207, 0.024, 0.2314], ["O", 0.2529, 0.6154, 0.0407], ["Hf", 0.8677, 0.7458, 0.8101], ["Hf", 0.1088, 0.8568, 0.2755], ["O", 0.4465, 0.5177, 0.8603], ["O", 0.3373, 0.4572, 0.4393], ["O", 0.6983, 0.9, 0.4915], ["Hf", 0.6347, 0.9577, 0.307], ["O", 0.0359, 0.0177, 0.8221], ["O", 0.5207, 0.779, 0.0528], ["O", 0.8655, 0.4083, 0.631], ["O", 0.5345, 0.6158, 0.5842], ["Hf", 0.2242, 0.0948, 0.4072], ["Ti", 0.556, 0.8814, 0.9204], ["O", 0.6628, 0.5185, 0.9912], ["O", 0.4702, 0.0298, 0.9694], ["O", 0.4875, 0.6961, 0.2954], ["O", 0.4931, 0.7416, 0.7905], ["O", 0.3366, 0.8396, 0.9258], ["Hf", 0.6162, 0.6028, 0.829], ["N", 0.889, 0.1614, 0.6559], ["Hf", 0.5044, 0.385, 0.0122], ["O", 0.7467, 0.0668, 0.205], ["Hf", 0.0342, 0.487, 0.7225], ["O", 0.6157, 0.1225, 0.4089], ["O", 0.0093, 0.4847, 0.3763], ["O", 0.6, 0.2421, 0.8853], ["O", 0.9116, 0.5685, 0.8755], ["O", 0.8632, 0.2102, 0.409], ["Hf", 0.3066, 0.6476, 0.8535], ["Hf", 0.1739, 0.381, 0.0092], ["Hf", 0.5763, 0.8048, 0.6272], ["Hf", 0.0626, 0.6492, 0.9967], ["O", 0.8355, 0.2972, 0.1534], ["Hf", 0.6223, 0.6654, 0.1602], ["O", 0.2229, 0.9, 0.4276], ["O", 0.2268, 0.4424, 0.21], ["N", 0.0075, 0.7645, 0.4201], ["O", 0.1936, 0.024, 0.9937], ["O", 0.1461, 0.8848, 0.6503], ["Hf", 0.1568, 0.7358, 0.5464], ["O", 0.935, 0.7991, 0.983], ["Hf", 0.7179, 0.1734, 0.0382], ["N", 0.1121, 0.2647, 0.86]]}, "structure_after_r2scan": {"lattice_angstrom": [[10.783, 0.252, 0.384], [0.252, 10.889, -0.073], [0.384, -0.073, 10.687]], "sites_fractional": [["O", 0.1259, 0.7545, 0.8577], ["Ti", 0.0618, 0.1496, 0.9462], ["N", 0.1232, 0.362, 0.5907], ["O", 0.5945, 0.2931, 0.126], ["Hf", 0.4207, 0.4832, 0.6197], ["Ti", 0.5205, 0.242, 0.5184], ["N", 0.1025, 0.2336, 0.3574], ["Hf", 0.193, 0.3943, 0.3926], ["O", 0.4769, 0.5474, 0.1098], ["O", 0.7793, 0.5727, 0.1796], ["Hf", 0.9681, 0.1736, 0.2298], ["O", 0.7143, 0.9871, 0.965], ["O", 0.0218, 0.7347, 0.1771], ["O", 0.5885, 0.3928, 0.5013], ["N", 0.164, 0.5138, 0.8692], ["Hf", 0.9321, 0.6122, 0.3007], ["Hf", 0.8376, 0.4428, 0.0488], ["Hf", 0.7698, 0.0843, 0.5104], ["N", 0.7377, 0.6869, 0.6819], ["Hf", 0.2311, 0.2228, 0.6795], ["O", 0.009, 0.4951, 0.1022], ["O", 0.2679, 0.6749, 0.4003], ["Ti", 0.8554, 0.7877, 0.5206], ["Hf", 0.3259, 0.6102, 0.209], ["N", 0.1232, 0.1138, 0.5648], ["O", 0.3573, 0.202, 0.4506], ["O", 0.0135, 0.6259, 0.67], ["O", 0.3509, 0.3155, 0.9878], ["O", 0.4233, 0.9685, 0.269], ["Ti", 0.9975, 0.2511, 0.5261], ["O", 0.8325, 0.2968, 0.9118], ["O", 0.9134, 0.0961, 0.044], ["Hf", 0.4933, 0.1328, 0.784], ["N", 0.6332, 0.1734, 0.6414], ["N", 0.7944, 0.6444, 0.4371], ["N", 0.4115, 0.2888, 0.6771], ["O", 0.3216, 0.061, 0.7426], ["O", 0.6586, 0.4441, 0.7308], ["O", 0.6918, 0.737, 0.9348], ["Ti", 0.3663, 0.817, 0.3666], ["Hf", 0.3326, 0.9488, 0.0875], ["Hf", 0.7233, 0.5195, 0.556], ["Hf", 0.7556, 0.2801, 0.7419], ["O", 0.9029, 0.86, 0.6841], ["O", 0.5771, 0.9538, 0.7465], ["N", 0.7151, 0.821, 0.2142], ["Ti", 0.9997, 0.0102, 0.6395], ["O", 0.2655, 0.8007, 0.1991], ["Hf", 0.8347, 0.9184, 0.104], ["Hf", 0.202, 0.9297, 0.8192], ["O", 0.9491, 0.9801, 0.2381], ["O", 0.4689, 0.8634, 0.4862], ["O", 0.9275, 0.9647, 0.4866], ["O", 0.0866, 0.2489, 0.0926], ["O", 0.2895, 0.6286, 0.6675], ["O", 0.1862, 0.028, 0.2195], ["O", 0.2381, 0.6139, 0.0482], ["Hf", 0.8777, 0.7266, 0.8009], ["Hf", 0.0891, 0.8663, 0.2898], ["O", 0.4449, 0.5183, 0.8438], ["O", 0.3451, 0.4562, 0.4662], ["O", 0.7042, 0.8972, 0.494], ["Hf", 0.6047, 0.9532, 0.3147], ["O", 0.0375, 0.0269, 0.8156], ["O", 0.5017, 0.8267, 0.0625], ["O", 0.8658, 0.3912, 0.6163], ["O", 0.5449, 0.6158, 0.588], ["Hf", 0.2336, 0.0938, 0.3924], ["Ti", 0.5795, 0.8974, 0.9214], ["O", 0.6702, 0.5043, 0.9761], ["O", 0.4639, 0.0346, 0.9606], ["O", 0.4821, 0.7078, 0.2771], ["O", 0.4913, 0.7496, 0.7963], ["O", 0.3094, 0.835, 0.9371], ["Hf", 0.6145, 0.6039, 0.824], ["N", 0.8857, 0.15, 0.6498], ["Hf", 0.5114, 0.3881, 0.0038], ["O", 0.7066, 0.0598, 0.1941], ["Hf", 0.042, 0.451, 0.754], ["O", 0.6085, 0.1145, 0.4148], ["O", 0.0363, 0.4906, 0.3785], ["O", 0.6079, 0.2366, 0.8886], ["O", 0.9133, 0.5549, 0.8903], ["O", 0.8669, 0.2023, 0.4034], ["Hf", 0.3033, 0.6538, 0.8604], ["Hf", 0.1852, 0.3932, 0.023], ["Hf", 0.5743, 0.8041, 0.6242], ["Hf", 0.0504, 0.6536, 0.9999], ["O", 0.8372, 0.2943, 0.1599], ["Hf", 0.6254, 0.6835, 0.1315], ["O", 0.216, 0.9066, 0.4226], ["O", 0.2505, 0.4418, 0.2136], ["N", 0.0108, 0.7473, 0.4264], ["O", 0.1956, 0.0426, 0.9785], ["O", 0.1524, 0.8714, 0.6479], ["Hf", 0.1474, 0.7127, 0.5623], ["O", 0.9146, 0.7952, 0.9741], ["Hf", 0.7236, 0.1772, 0.0468], ["N", 0.1162, 0.2783, 0.8418]]}, "run_times": ["r²SCAN and HSE06 on the channel's crystal in our DFT code (8 atoms): 44 s on 16 vCPUs (Intel Xeon).", "melt, quench and vibrations of the glass with PET-MAD, 6 runs (99 atoms): 696 to 803 s each on 4 vCPUs (Intel Xeon).", "r²SCAN relaxation of the glass in our DFT code, 6 runs (99 atoms): 232 to 465 s each on 16 vCPUs (AMD EPYC, Intel Xeon).", "levels of the glass in our DFT code, once with HSE06 and twice with dielectric-dependent PBE0, 6 runs (99 atoms): 440 to 989 s each on 16 vCPUs (AMD EPYC, Intel Xeon).", "melt and quench of the insulator on the channel with PET-MAD, 10 runs (229 atoms): 404 to 2,013 s each on 16 vCPUs (AMD EPYC, Intel Xeon).", "r²SCAN relaxation of the stack in our DFT code, 10 runs (229 atoms): 400 to 753 s each on 16 vCPUs (AMD EPYC, Intel Xeon)."]}